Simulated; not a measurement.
{"formula": "C7H6N4Zn", "space_group": "C2/c", "property": "large polarons", "method": {"name": "r²SCAN+rVV10, by Fröhlich's model and Feynman's solution of it, from the band masses, the Born charges and the vibrations at Γ, with the response to a field in r²SCAN", "program": "dft", "known_error": "In our tests on six simple semiconductors and halides, the electrons' coupling lay within 20% of the value that follows from measurements in five (listed by Devreese, arXiv:cond-mat/0004497) and was half of it in CuCl (whose measured phonon we took from memory), and holes, edges of d or f bands and compounds of Pb, Bi or Po weren't tested."}, "notes": ["Masses are in electron masses, at the polar phonons' energy from each band edge, and α is the Fröhlich coupling. The model leaves out short-range forces, which can trap a carrier whatever its α.", "Here k is in the reciprocal vectors of the cell that is given.", "The remaining notes are on the crystal's structure and ground state.", "The gap in r²SCAN+rVV10 is typically 20 to 30% too narrow, by our tests."], "caution": "Some of these results are doubtful; see the notes after them.", "values": {"electron_frohlich_coupling": 1.71, "electron_polaron_binding_meV": 69, "electron_polaron_mass_m_e": 3.0, "hole_frohlich_coupling": 3.0, "hole_polaron_binding_meV": 124, "hole_polaron_mass_m_e": 12, "mean_longitudinal_polar_phonon_meV": 40}, "structure": {"cell": {"a": 9.575, "b": 14.187, "c": 7.054, "beta": 118.6}, "sites": [["Zn", "4e", 0, 0.0217, 0.25], ["C", "4e", 0, 0.7179, 0.25], ["C", "8f", 0.1469, 0.3407, 0.8223], ["C", "8f", 0.2166, 0.4009, 0.9999], ["C", "8f", 0.2445, 0.3495, 0.7278], ["N", "8f", 0.1353, 0.0904, 0.1579], ["N", "8f", 0.1538, 0.0582, 0.9901], ["H", "8f", 0.0128, 0.2358, 0.8813], ["H", "8f", 0.1804, 0.4171, 0.12], ["H", "8f", 0.2337, 0.317, 0.5827]], "relaxed_in": "r²SCAN+rVV10", "starting_structure": "a measured one from the Crystallography Open Database"}, "ground_state": {"method": "r²SCAN+rVV10", "program": "dft", "energy_above_hull_meV_per_atom": 208, "magnetic_order": "none"}, "notes_on_the_results": {"notes": ["ε∞ is 2.53 and ε₀ is 2.98, and 1/ε∞ − 1/ε₀, as a mean over directions, is 0.0595. The longitudinal polar modes that screen most lie between 19 and 114 meV. One mean stands for them only roughly.", "Electrons, at the zone-boundary point k = (0, 1, 0): the conductivity mass is 2.2, and α uses ⟨√m⟩² = 2.2. Summed over the polar modes, α is 1.71, and with a mean phonon of 40 meV the length √(ħ/2mω) is 6.6 Å. The polaron is bound by 69.3 meV, and its mass is 3.0.", "Holes, at a point near k = (0.44, 0.93, −0.38): the conductivity mass is 5.1, and α uses ⟨√m⟩² = 6.6. Summed over the polar modes, α is 3.00, and with a mean phonon of 40 meV the length √(ħ/2mω) is 3.8 Å. The polaron is bound by 124 meV, and its mass is 12. With the band's anisotropy, the coupling is taken to add to the polaron's mass as α = 3.69 would in a round band. By direction and band, the masses run from about 2.5 to 22 or more, so one mass stands for them only roughly. So heavy a carrier, with so short a length, may really be a small polaron, which this model doesn't describe. At the zone-boundary point k = (0, 1, 0) the valence bands are within 0.05 eV of this edge, which a parabola with that conductivity mass wouldn't be, so the holes' values are rough.", "The lowest vibration at Γ, at 45 cm⁻¹, is too near zero to tell whether the crystal would distort."]}, "run_times": {"this_property": ["r²SCAN+rVV10 finite-difference Γ-point phonons with their ground state (36 atoms, 24 k-points): 7.0 min on 16 vCPUs (Intel Xeon).", "r²SCAN DFPT permittivity and Born charges with their ground state (36 atoms, 24 k-points, further k-points of its own for the field's response): 27 s on 16 vCPUs (Intel Xeon).", "r²SCAN+rVV10 single point with band energies, 3 runs (36 atoms, 24 k-points): from 9 s (bands at 1 k-point) to 58 s (bands at 393 k-points) on 16 vCPUs, summing to 77 s.", "Together these used 2.3 vCPU-hours."]}}